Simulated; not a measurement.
{"formula": "Y6GeSb3Se2", "space_group": "C2/m", "property": "plasma frequency and Fermi velocity", "method": {"name": "r²SCAN+rVV10", "program": "Our DFT code and BoltzTraP2 26.3.1", "known_error": "In our tests on 28 metals, its plasma frequencies missed the measured ones by 13% in the median and were mostly too high, most of all in the magnets Fe and FeSn, at 1.7 and 2.6 times the measured."}, "notes": ["BoltzTraP2 interpolated the bands from 553 irreducible k-points. The sums over the Fermi surface are at 300 K, without spin–orbit coupling. The plasma frequency is Drude's, unscreened. All electrons are taken to have one mean free path λ, which isn't calculated. Correlations that make electrons heavier are left out."], "structure": {"cell": {"a": 7.335, "b": 12.709, "c": 7.347, "beta": 109.37}, "sites": [["Y", "4i", 0.2444, 0, 0.7604], ["Y", "8j", 0.2415, 0.1622, 0.2373], ["Ge", "2a", 0, 0, 0], ["Sb", "2d", 0, 0.5, 0.5], ["Sb", "4h", 0, 0.1702, 0.5], ["Se", "4g", 0, 0.3343, 0]], "relaxed_in": "r²SCAN+rVV10", "starting_structure": "a calculated one from the Alexandria database"}, "values": {"plasma_frequency_eV": 3.05, "rms_fermi_velocity_1e5_m_per_s": 7.13, "resistivity_times_mean_free_path_1e-16_ohm_m2": 38.2, "lowest_plasma_frequency_eV": 2.99, "highest_plasma_frequency_eV": 3.14, "resistivity_times_mean_free_path_along_best_axis_1e-16_ohm_m2": 35.6, "resistivity_times_mean_free_path_along_worst_axis_1e-16_ohm_m2": 40.0}, "ground_state": {"method": "r²SCAN+rVV10", "program": "our DFT code", "energy_above_hull_meV_per_atom": 15, "magnetic_order": "none"}, "repeats": [{"of": "a sum over the Fermi surface", "report": ["Fermi surface at 300 K, on the structure that our DFT code relaxed, by BoltzTraP2 on VASP's bands in r²SCAN+rVV10 without spin–orbit coupling.", "The plasma frequency is 3.15 eV normal to the bc plane, 3.00 along b and 2.99 along c, with a root mean square of 3.05. The root-mean-square velocity is 7.14 × 10⁵ m/s. On its own k-mesh and at 300 K, this sum has 0.19 states per eV and atom at the Fermi level.", "With one mean free path for all electrons, the resistivity times that path is 35.6 × 10⁻¹⁶ Ω m² normal to the bc plane, 39.4 along b and 40.0 along c, with a harmonic mean of 38.2.", "Each run chooses its own uniform k-mesh, which here has 2,028 points, so part of any difference from another run may be the mesh's."], "run_times": {"this_calculation": ["BoltzTraP2, band interpolation and Boltzmann transport, 3 runs (12 atoms, 6 bands): from 4 s (205 irreducible k-points) to 7 s (553 irreducible k-points) on 4 vCPUs (AMD EPYC), summing to 17 s."]}}], "notes_on_the_results": {"notes": ["The plasma frequency is 3.14 eV normal to the bc plane, 3.00 along b and 2.99 along c, with a root mean square of 3.05. On their own k-mesh, these sums have 0.19 states per eV and atom at the Fermi level.", "The resistivity times λ is 35.6 × 10⁻¹⁶ Ω m² normal to the bc plane, 39.4 along b and 40.0 along c, with a harmonic mean of 38.2."]}, "run_times": {"this_property": ["Our DFT code, r²SCAN+rVV10 single point with band energies, 5 runs (12 atoms, 135 k-points): from 15 s (bands at 88 k-points) to 36 s (bands at 553 k-points) on 16 vCPUs (AMD EPYC), summing to 2.2 min.", "BoltzTraP2, band interpolation and Boltzmann transport, 3 runs (12 atoms, 6 bands): from 5 s (88 irreducible k-points) to 6 s (553 irreducible k-points) on 4 vCPUs (AMD EPYC), summing to 16 s.", "Together these used 36 vCPU-minutes."]}}